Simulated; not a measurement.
{"formula": "CsLiNpS3", "space_group": "Cmcm", "property": "magnetic ordering temperature, exchange couplings and magnons", "method": {"name": "r²SCAN linear response, with a classical Monte Carlo", "program": "The DFT code and UppASD 6.0.2", "known_error": "Our tests had too few crystals with such spins to give its error."}, "notes": ["These values belong to the calculated collinear order, which may well not be the real one, and another order would have others.", "The spins are turned slightly, with all the electrons free to relax, and the energy is mapped on E = −Σ J e·e over pairs of unit vectors, so a positive J favours parallel spins.", "The response is on a k-mesh of 45 points, with 252 empty bands and a smearing of 0.05 eV.", "The Curie–Weiss temperature is much rougher than an ordering temperature, and can have the wrong sign where couplings compete.", "With the same couplings, quantum spins S would have mean-field and Curie–Weiss temperatures (S + 1)/S times as large as these classical ones.", "The remaining notes are on the crystal's structure and ground state.", "A partly filled 5f shell has several states in r²SCAN, and a calculation can end in one that is up to 0.1 eV per atom above the lowest, with another gap and another ranking of the magnetic orders.", "The ground state's moments on neptunium are the spins alone, without the orbital moments that spin–orbit coupling brings. The real moments on neptunium, and their order, may be quite different, or they may vanish.", "r²SCAN puts the filled 5f levels of neptunium too high and the empty ones too low, so the real gap may be much wider than r²SCAN's.", "With spin–orbit coupling a gap in r²SCAN+rVV10 is usually too narrow, so it needn't be nearer the real one than the gap without.", "r²SCAN+rVV10 can choose the wrong magnetic order, or give one to a crystal that really has none."], "caution": "Some of these results are doubtful; see the notes after them.", "values": {"neel_temperature_K": null}, "structure": {"cell": {"a": 4.087, "b": 14.837, "c": 10.527}, "sites": [["Cs", "4c", 0, 0.2617, 0.25], ["Li", "4c", 0, 0.5408, 0.25], ["Np", "4a", 0, 0, 0], ["S", "4c", 0, 0.9553, 0.25], ["S", "8f", 0, 0.385, 0.5482]], "relaxed_in": "r²SCAN+rVV10", "starting_structure": "a calculated one from the Open Quantum Materials Database"}, "ground_state": {"method": "r²SCAN+rVV10", "program": "dft", "energy_above_hull_meV_per_atom": 0, "magnetic_order": "antiferromagnetic"}, "notes_on_the_results": {"notes": ["Because of the f moments of Np, none of the figures below is given as a value.", "In this calculation it is an insulator. Its spins are Np 2.98 μB, with what they induce around them. Spin–orbit coupling is left out, and the functional describes the f moments of Np badly, so what follows may be far from the truth.", "The chief couplings in meV, each with the first atom's number of such neighbours and how their spins lie: Np–Np +4.53 (2 at 4.09 Å, opposed), +0.13 (4 at 6.66 Å, opposed), +0.02 (4 at 7.69 Å, half opposed), −0.35 (2 at 8.17 Å, parallel).", "All of one atom's couplings add up to: Np −10.4 meV. In such a sum each counts as positive where it favours this order. The model fades them out between 7 and 14 Å, and each sum is of the faded ones, though the chief couplings are given whole. In the model, parallel spins lie 9.6 meV per spin below this order, with the structure held.", "Cooled in UppASD, the model ends in another collinear order, 9.6 meV per spin below this order. In that state the Np–Np pairs at 4.09 Å that are opposed in this order have a mean cosine of +1.00, and the Np–Np pairs at 6.66 Å that are opposed in this order have a mean cosine of +1.00.", "In a classical Monte Carlo (UppASD) the cooled state orders at 7.3 K, against 34 K in mean field. That state isn't the collinear order that was calculated. Couplings from small turns may not hold so far from the calculated order, so they suggest only that turning some spins would lower it. Its couplings of over a twentieth of the strongest join the spins only into chains. The Monte Carlo's figure then rests on what little holds the order together, and on the shape of the sample that was simulated, so it isn't given as a value. Whether and where the real crystal orders would also depend on quantum fluctuations and on the anisotropy, which is left out. The Curie–Weiss temperature is +34 K for these classical spins.", "In our tests this response put near neighbours' couplings up to about 4 meV too far in favour of the order that it started from. With couplings as weak as these, that can decide whether the order is stable, and raise its temperature and its magnons' energies and speeds."]}, "run_times": {"this_property": ["r²SCAN single point (24 atoms, 24 k-points, spin-polarised, light settings): 44 s on 16 vCPUs (AMD EPYC).", "r²SCAN single point with exchange couplings (24 atoms, 45 k-points, spin-polarised): 8.1 min on 32 vCPUs (Intel Xeon).", "UppASD, classical Heisenberg Monte Carlo temperature scan with the model's ground state (4 spins and 148 couplings per cell, supercells of some thousands of spins): 32 s on 16 vCPUs (AMD EPYC).", "Together these used 4.7 vCPU-hours."]}}